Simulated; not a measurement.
{"formula": "VCrGe", "space_group": "Pnma", "property": "plasma frequency and Fermi velocity", "method": {"name": "r²SCAN", "program": "The DFT code and BoltzTraP2 26.3.1", "known_error": "In our tests on 28 metals, its plasma frequencies missed the measured ones by 13% in the median and were mostly too high, most of all in the magnets Fe and FeSn, at 1.7 and 2.6 times the measured."}, "notes": ["BoltzTraP2 interpolated the bands from 210 irreducible k-points. The sums over the Fermi surface are at 300 K, without spin–orbit coupling. The plasma frequency is Drude's, unscreened. All electrons are taken to have one mean free path λ, which isn't calculated. Correlations that make electrons heavier are left out.", "These are the figures of the magnetic order that is given, and can change much with that order.", "The remaining notes are on the crystal's structure and ground state.", "r²SCAN puts the magnetic metals Cr, Fe and Co too low in energy beside many of their compounds, so one that has been made can seem unstable, most of all where that element is among its competing phases.", "r²SCAN can give a metal moments that are too large, or that the real one lacks, and can choose the wrong order.", "r²SCAN's large moments on V or Cr made several metals' volumes over 5% too large in our tests."], "caution": "The crystal's structure or ground state is in some doubt; see the notes after the results.", "values": {"plasma_frequency_eV": 2.71, "rms_fermi_velocity_1e5_m_per_s": 3.31, "resistivity_times_mean_free_path_1e-16_ohm_m2": 23.5, "lowest_plasma_frequency_eV": 1.92, "highest_plasma_frequency_eV": 3.09, "resistivity_times_mean_free_path_along_best_axis_1e-16_ohm_m2": 18.3, "resistivity_times_mean_free_path_along_worst_axis_1e-16_ohm_m2": 48.1, "spin_polarisation_of_current_percent": -6}, "structure": {"cell": {"a": 5.351, "b": 4.047, "c": 7.862}, "sites": [["V", "4c", 0.0696, 0.25, 0.2327], ["Cr", "4c", 0.1897, 0.25, 0.5677], ["Ge", "4c", 0.1966, 0.25, 0.8925]], "relaxed_in": "r²SCAN", "starting_structure": "a guess, made by putting other elements into a known structure and scaling its cell"}, "ground_state": {"method": "r²SCAN", "program": "dft", "energy_above_hull_meV_per_atom": 60, "magnetic_order": "ferrimagnetic"}, "notes_on_the_results": {"notes": ["The plasma frequency is 3.09 eV along a, 2.96 along b and 1.92 along c, with a root mean square of 2.71.", "The resistivity times λ is 18.3 × 10⁻¹⁶ Ω m² along a, 19.1 along b and 48.1 along c, with a harmonic mean of 23.5.", "The mean plasma frequency is 1.85 eV for the majority spin and 1.97 eV for the minority spin, which add in squares. In these sums the two spins have 0.14 and 0.23 states per eV and atom, with root-mean-square velocities of 3.69 and 3.05 × 10⁵ m/s. With one relaxation time, the current's spin polarisation is 6%, in favour of the minority spin.", "The remaining notes are on the crystal's structure and ground state.", "The crystal's relaxation moved far from the starting structure."]}, "run_times": {"this_property": ["r²SCAN single point with band energies, 3 runs (12 atoms, 504 k-points, spin-polarised): from 26 s (bands at 90 k-points) to 39 s (bands at 320 k-points) on 16 vCPUs (AMD EPYC), summing to 95 s.", "BoltzTraP2, band interpolation and Boltzmann transport, 2 runs (12 atoms): 4 s (15 bands, 90 irreducible k-points) and 5 s (16 bands, 210 irreducible k-points) on 4 vCPUs (AMD EPYC).", "Together these used 26 vCPU-minutes."]}}